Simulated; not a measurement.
{"formula": "Ti3VRh2", "space_group": "P4/mmm", "property": "magnetic moments under pressure", "method": {"name": "r²SCAN, from cells of slightly less and more volume with the shape and atoms relaxed, at 0 K", "program": "dft", "known_error": "In our tests of r²SCAN on three strongly magnetic metals, the net moment's fall with pressure was within 12% of the measured one in two of them, but three times too small in YFe₂, and in 29 crystals whose d ln m/d ln V was 1 or more, another meta-GGA found no magnetic order in half, and typically differed by a factor of two in the rest."}, "notes": ["The remaining notes are on the crystal's structure and ground state.", "r²SCAN can give a metal moments that are too large, or that the real one lacks, and can choose the wrong order."], "caution": "The crystal's structure or ground state is in some doubt; see the notes after the results.", "structure": {"cell": {"a": 3.097, "c": 9.302}, "sites": [["Ti", "1a", 0, 0, 0], ["Ti", "2g", 0, 0, 0.3346], ["V", "1d", 0.5, 0.5, 0.5], ["Rh", "2h", 0.5, 0.5, 0.1607]], "relaxed_in": "r²SCAN", "starting_structure": "a calculated one from the Alexandria database"}, "values": {"log_moment_slope_with_log_volume": 3.2, "hydrostatic_bulk_modulus_GPa": 174}, "ground_state": {"method": "r²SCAN", "program": "dft", "energy_above_hull_meV_per_atom": 21, "magnetic_order": "antiferromagnetic"}, "notes_on_the_results": {"notes": ["With 2% less and more volume (steps of 0.02 in ln V), and the shape and atoms relaxed, in the same magnetic order, the pressure changes by +3.62 and −3.33 GPa, which is a bulk modulus of 174 GPa. Each 1% of volume changes a by 0.35% and c by 0.31%.", "The integral of the spin density's size, which is 0.34 μB per atom, changes by −6.52% when squeezed and by +6.30% when stretched, so d ln m/d ln V is 3.20.", "The remaining notes are on the crystal's structure and ground state.", "Another structure of this formula, one built by analogy with a form of Ti₃VGa₂, in space group Cmmm, lies 18 meV per atom below the crystal.", "In its magnetic order, a distortion strains the crystal by up to 0.2% and shifts atoms by up to 0.03 Å, which is averaged out in the structure that is given."]}, "run_times": {"this_property": ["r²SCAN relaxation in a fixed cell, 6 runs (24 atoms, 280 k-points, spin-polarised): from 2.0 min (1 step) to 5.0 min (5 steps) on 16 vCPUs (Intel Xeon), summing to 21 min."]}}